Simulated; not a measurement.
{"formula": "K2PuBr4Cl2", "space_group": "C2/m", "property": "relaxed structure and formation energy", "method": {"name": "r²SCAN+U (U = 1 eV on Pu)", "program": "dft", "known_error": "On 18 oxides and halides of Np and Pu in our tests, each left out of the fit of its elements' energies, it missed measured formation enthalpies by 0.04 eV per atom on average, but, partly against estimated enthalpies, it put some halides 0.05 to 0.27 too low."}, "notes": ["A learned potential took the relaxation's first steps, and DFT finished it. No distortion of lower symmetry was looked for, except any that an order of spins or orbitals brings, so the crystal may be unstable against one.", "The values with spin–orbit coupling rest on a further run, with no atom moved and the spins started along c. All the others leave it out.", "The hull is built from a list of measured and predicted phases of these elements, in the same method. Most of those were relaxed by a learned potential and then loosely by DFT, which in a few left the potential's cell as it was.", "The energies of the metals with a U, and of O₂, F₂ and Cl₂, each have a shift that is fitted to measured formation enthalpies.", "The density takes Pu's mass number as 244.", "The formation energy is relative to bcc K, Pu's fitted energy, solid Br₂ and Cl₂'s fitted energy.", "Our list of phases has no other structure of this formula, so none was compared.", "The moments on plutonium are the spins alone, without the orbital moment, which opposes the spin and is usually as large or larger. The real moments on plutonium, and their order, may be quite different, or they may vanish.", "Plutonium has no stable isotope, so this crystal is radioactive.", "Its gap is called direct or indirect in the zone of the magnetic cell, which is twice as large as the crystal's primitive cell and folds its bands.", "The formation energy isn't corrected for spin–orbit coupling.", "In our tests on NpO₂ and PuO₂, the gap in r²SCAN+U was 0.9 to 1.4 eV too narrow (against the measured gaps in McCleskey et al., J. Appl. Phys. 113, 013515, 2013).", "r²SCAN+U can choose the wrong magnetic order, or give one to a crystal that really has none."], "caution": "Some of these results are doubtful; see the notes after them.", "values": {"formation_energy_eV_per_atom": -1.926, "energy_above_hull_meV_per_atom": 20, "band_gap_eV": 1.49, "gap_is_direct": false, "least_direct_gap_eV": 1.51, "density_g_per_cm3": 3.86, "volume_Å3_per_atom": 34.1, "magnetic_order": "antiferromagnetic", "kind_of_order_is_decided_in_this_method": true, "net_moment_μB_per_formula_unit": 0.0, "band_gap_with_spin_orbit_eV": 1.6, "dimensions_of_bonding": 3, "is_polar": false, "nearest_neighbours_Å": {"Pu–Cl": 2.59, "Pu–Br": 2.76, "K–Cl": 3.14}, "neighbours": {"K": "3 Cl (1 at 3.14 and 2 at 3.86 Å) and 8 Br (4 at 3.44 to 3.49 and 4 at 4.08 to 4.10 Å)", "Pu": "2 Cl at 2.59 Å and 4 Br at 2.76 Å [PuCl₂Br₄ octahedron]", "Br": "1 Pu at 2.76 Å and 4 K (2 at 3.44 to 3.49 and 2 at 4.08 to 4.10 Å)", "Cl": "1 Pu at 2.59 Å and 3 K (1 at 3.14 and 2 at 3.86 Å)"}, "lowest_mixture_of_other_formulas": [{"formula": "K2PuBr6", "space_group": "P2_1/c", "share_of_atoms": 0.6, "formation_energy_eV_per_atom": -1.82, "structure_is_from": "Alexandria"}, {"formula": "K2PuCl5", "space_group": "Pnma", "share_of_atoms": 0.356, "formation_energy_eV_per_atom": -2.403, "structure_is_from": "the Materials Project"}, {"formula": "Br2", "share_of_atoms": 0.044}], "energy_above_that_mixture_meV_per_atom": 20}, "structure": {"cell": {"a": 13.025, "b": 7.58, "c": 7.803, "beta": 127.18}, "sites": [["K", "4i", 0.2457, 0, 0.75], ["Pu", "2a", 0, 0, 0], ["Br", "8j", 0.0463, 0.2519, 0.2953], ["Cl", "4i", 0.2395, 0, 0.1458]], "relaxed_in": "r²SCAN+U (U = 1 eV on Pu)", "before_relaxation": {"source": "a calculated one from the Alexandria database", "space_group": "C2/m", "cell": {"a": 13.285, "b": 7.773, "c": 7.756, "beta": 124.86}, "sites": [["K", "4i", 0.2448, 0, 0.7361], ["Pu", "2a", 0, 0, 0], ["Br", "8j", 0.051, 0.2495, 0.2944], ["Cl", "4i", 0.2282, 0, 0.1286]]}}, "notes_on_the_results": {"notes": ["The spins lie 7.5 Å or more apart and hardly couple, so they would be paramagnetic at all but the lowest temperatures.", "Occupations of the f shells' natural orbitals, out of 1 for each spin, with U = 1 eV on Pu: Pu, majority 0.99 × 4, 0.23, 0.21, 0.09 and minority 0.12 × 2, 0.09, 0.03 × 3, 0.00. These 5f orbitals are found without spin–orbit coupling, which would mix them, so the real states are combinations of them.", "The electrons with a U may settle in several states, and this is the lowest that a search found in this cell."]}, "run_times": {"relaxation_and_ground_state": ["The learned potential PET-OMat, first guess at the structure, which DFT may not use (9 atoms): 9 s on 4 vCPUs (Intel Xeon).", "r²SCAN+U single point, 12 runs (spin-polarised): from 33 s (9 atoms, 3×3×3 k-mesh, light settings) to 81 s (9 atoms, 3×3×3 k-mesh) on 4 vCPUs (Intel Xeon), summing to 10 min.", "r²SCAN+U single point, 4 runs (spin-polarised): from 16 s (9 atoms, 5×5×5 k-mesh) to 73 s (18 atoms, 64 k-points) on 16 vCPUs, summing to 2.9 min.", "r²SCAN+U search for the lowest filling of the orbitals, 2 runs (spin-polarised, light settings): 53 s (9 atoms, 2×2×2 k-mesh) and 76 s (18 atoms, 4 k-points) on 4 vCPUs (Intel Xeon).", "r²SCAN+U relaxation (9 atoms, 3×3×3 k-mesh, spin-polarised, 12 steps): 63 s on 16 vCPUs (AMD EPYC).", "r²SCAN+U single point with band energies, 3 runs (18 atoms, spin-polarised): from 49 s (12 k-points, bands at 11 k-points) to 1.8 min (64 k-points, bands at 45 k-points) on 16 vCPUs, summing to 3.7 min.", "r²SCAN+U+SOC single point with band energies, 2 runs (18 atoms, 12 k-points): 3.3 min (bands at 11 k-points) and 64 min (with a search for the band edges over many further k-points) on 16 vCPUs (Intel Xeon).", "Together these used 21 vCPU-hours."]}}